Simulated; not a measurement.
{"material": "amorphous SiO₂/largely crystalline HfO₂ with an oxide layer of U, at 3.6×10¹⁴ cations/cm²", "family": "thinner and thicker dipole layers between amorphous silica and largely crystalline hafnia", "design": {"dopant": "U", "codopant": null, "share": 50, "cations": 4}, "added_cations_1e14_per_cm2": {"U": 3.63}, "method": "Learned potentials made this structure. NEP89 quenched the two films, and PET-MAD relaxed them, and then, with every mass set to 25 u, melted the middle of the stack at 5000 K, held it at 3200 K for 4.5 ps, cooled it to 1400 K in 9 ps and then to 100 K, and relaxed it. r²SCAN at 500 eV (PAW, Γ point, dipole correction) then relaxed it for up to 12 steps, towards 0.12 eV/Å. Atoms tagged 0 stayed where the potentials put them, and those tagged 2 moved as one body. The undoped stacks' and crystalline oxides' values were calculated beforehand in the DFT code, with the same PAW files. A threshold shift is the vacuum step of a blank, which is the same stack with a layer of HfO₂, less this stack's. The blank's layer has as many cations as this one. What HSE06 adds to the blank is taken from a blank with eight. No cell was tested for whether bonds still join the silica to the hafnia.", "check_against_measurements": "At this dose the method failed its check. With La, Al and Y, mean shifts from the blank were 0.165 V off, where predicting no shift gives 0.166, though the three came out in the measured order. From the stack with no layer, which wasn't the check's zero, they were 0.05 V off. The measured values were interpolated or scaled from other doses, and the other elements and quantities are unchecked at this one. No measured shift was compared for U.", "limits": "There is no silicon channel, gate metal or fixed charge, and the layer was put at the interface by hand. The potentials have no explicit long-range electrostatics. PET-MAD's energies favour large dipoles more than r²SCAN's do, so it probably exaggerates differences between layers. The slab's free faces can set its gap. The melt's height is fixed by an assumed volume for each oxide, which the added thickness mostly repeats.", "note": "This is one small glass. Its step scatters from glass to glass by 0.6 to 1.2 V, depending on the layer, so only the mean of many is a prediction. A state's shares are as the DFT code divides it among the atoms, and another division would give other shares.", "zero_of_the_shifts": "The blank only adds HfO₂ to HfO₂, which should shift nothing, yet its vacuum step lies 0.21 ± 0.05 V from that of the stack with no layer, for an unknown cause. So the zero of these shifts is unsure by about that much, and those from the blank were mostly more negative than the measured ones.", "threshold_shift_of_all_cells_V": {"mean": -0.295, "standard_error": 0.068, "cells": 122, "mean_from_the_stack_with_no_layer": -0.094}, "r2SCAN": {"vacuum_step_hafnia_less_silica_eV": -0.964, "slab_gap_eV": 0.948, "highest_filled_state_shares": {"Si": 0.0, "O": 0.95, "Hf": 0.05, "U": 0.0}, "lowest_empty_state_shares": {"Si": 0.0, "O": 0.09, "Hf": 0.0, "U": 0.9}, "threshold_shift_V": -1.252, "largest_force_left_eV_per_angstrom": 0.115, "dopants": {"U": {"effective_coordination_number": 4.8, "oxygen_bond_angstrom": 2.043, "share_of_its_oxygens_on_Si": 0.6, "share_of_its_oxygens_on_Hf": 0.4}}, "Si_O_Si_bridges": 38, "oxygens_on_one_Si": 20, "O_O_bonds": 0}, "structure_from_the_learned_potentials": {"cell_angstrom": [10.5, 10.5, 29.0], "elements": "Si O Si Si Si O O Si O O Si O O O O O Si O Si O O O O Si O Si Si O O O O Si O O O Si Si Si O O O Si Si Si Si O Si O O O O O O Si O O Si O O O O O O O O O Si O O Si O O Hf Hf O O O O Hf O Hf O O O O O O O Hf O O O O Hf Hf O O O Hf Hf O O Hf Hf O O O Hf O O O O O O O Hf Hf O Hf O O O O O O O O Hf O Hf O Hf Hf O O Hf O Hf O Hf O Hf Hf O O O O O O U O O O O O O U O U U", "tags": "0001010000011000011101010110001101000011101101101010110000110100111010112122212111221112112122221221222122112211222122111122111212112112212211111111111111111111", "positions_angstrom": [[4.517, 4.554, 6.419], [3.075, 4.313, 7.113], [4.161, 9.939, 6.436], [6.597, 5.216, 11.307], [8.043, 7.101, 6.502], [4.354, 0.688, 10.427], [4.951, 3.144, 5.763], [3.866, 0.668, 8.917], [1.1, 3.578, 8.779], [8.564, 9.489, 8.868], [5.426, 1.963, 6.78], [8.449, 0.802, 11.005], [1.546, 9.394, 18.349], [9.339, 2.092, 8.508], [1.422, 2.11, 6.672], [8.844, 5.83, 5.906], [1.598, 0.598, 7.253], [4.41, 9.506, 12.337], [5.385, 10.437, 11.427], [6.482, 9.619, 10.544], [9.036, 8.365, 6.564], [2.898, 6.083, 12.707], [6.899, 2.22, 7.345], [5.223, 10.092, 16.519], [2.257, 0.732, 8.731], [1.418, 6.219, 13.368], [8.096, 9.783, 10.39], [7.51, 6.721, 8.0], [4.508, 1.939, 8.134], [8.569, 0.456, 6.611], [5.547, 9.249, 15.19], [1.621, 1.878, 13.159], [5.689, 4.797, 7.526], [8.607, 7.223, 18.053], [2.621, 10.382, 6.217], [6.006, 6.187, 8.298], [9.541, 4.578, 6.621], [8.461, 1.982, 7.126], [2.065, 0.418, 12.659], [4.16, 0.896, 14.061], [5.949, 1.015, 16.541], [9.264, 9.726, 7.4], [4.256, 5.662, 13.509], [9.195, 10.182, 15.443], [1.624, 3.633, 7.226], [8.863, 8.733, 11.326], [6.029, 7.735, 14.883], [5.227, 0.574, 5.965], [5.971, 5.848, 9.899], [0.638, 4.596, 6.362], [10.476, 2.274, 12.914], [5.017, 7.252, 7.578], [2.014, 3.022, 11.996], [3.333, 10.143, 13.379], [9.304, 4.631, 8.255], [4.519, 5.859, 5.428], [5.155, 7.275, 5.951], [0.322, 10.137, 7.445], [7.047, 3.635, 11.203], [8.051, 3.446, 13.729], [6.736, 7.377, 5.567], [0.439, 4.986, 12.807], [4.384, 8.617, 5.53], [4.37, 9.854, 8.076], [6.209, 1.02, 12.32], [9.959, 3.566, 10.754], [0.492, 3.611, 12.02], [8.979, 3.137, 6.104], [9.285, 9.205, 14.148], [10.008, 3.449, 9.14], [4.686, 6.885, 14.505], [3.622, 0.019, 16.545], [3.618, 2.935, 22.051], [1.678, 3.734, 18.801], [8.862, 1.524, 21.566], [3.62, 1.563, 23.526], [1.871, 4.053, 21.749], [3.622, 0.359, 19.661], [0.12, 2.939, 22.047], [2.965, 7.585, 17.076], [5.373, 9.942, 19.714], [9.224, 6.451, 14.677], [5.367, 1.525, 21.565], [3.616, 6.823, 23.497], [0.395, 7.453, 16.949], [10.255, 4.971, 18.693], [7.143, 3.023, 19.979], [1.874, 9.31, 21.737], [2.138, 7.504, 19.147], [1.377, 4.496, 16.805], [7.119, 4.384, 23.57], [0.28, 2.66, 19.954], [3.615, 4.381, 23.572], [0.122, 8.193, 22.018], [5.367, 5.531, 23.135], [8.867, 4.05, 21.755], [6.963, 7.797, 13.57], [3.625, 9.619, 23.556], [8.872, 0.269, 23.143], [9.865, 9.039, 18.048], [5.367, 4.051, 21.76], [0.121, 4.383, 23.564], [7.122, 8.19, 22.022], [5.549, 4.097, 19.053], [0.118, 6.823, 23.49], [5.364, 6.778, 21.543], [6.344, 3.45, 17.417], [8.986, 6.095, 19.626], [5.376, 9.308, 21.74], [1.871, 6.783, 21.539], [8.521, 1.061, 14.857], [2.46, 5.644, 18.665], [7.116, 1.565, 23.527], [0.123, 9.621, 23.556], [0.121, 1.564, 23.517], [8.571, 1.585, 19.415], [3.623, 8.191, 22.019], [7.116, 6.823, 23.498], [7.514, 2.498, 16.146], [0.225, 10.091, 16.161], [0.06, 7.73, 19.791], [7.068, 5.573, 19.351], [8.863, 6.78, 21.54], [7.126, 9.62, 23.561], [8.748, 1.927, 17.523], [1.849, 1.909, 18.031], [3.755, 8.21, 19.945], [1.87, 5.531, 23.128], [2.071, 2.247, 14.652], [7.116, 2.937, 22.053], [10.046, 0.068, 19.335], [6.405, 7.177, 18.155], [8.868, 5.531, 23.13], [1.582, 6.17, 14.977], [3.637, 3.435, 19.799], [5.374, 0.269, 23.144], [1.875, 1.527, 21.564], [3.144, 5.582, 16.542], [8.871, 9.308, 21.738], [1.874, 0.269, 23.142], [6.71, 7.105, 16.176], [1.666, 0.709, 19.5], [2.112, 9.213, 16.27], [6.8, 8.255, 19.9], [7.931, 6.039, 11.774], [3.713, 3.549, 17.027], [5.833, 2.807, 14.752], [0.532, 7.447, 12.798], [2.675, 9.088, 14.379], [7.963, 2.136, 12.486], [7.038, 0.404, 19.442], [9.003, 4.219, 16.136], [5.469, 9.119, 17.809], [3.833, 4.596, 14.687], [5.408, 5.3, 12.446], [8.415, 9.583, 16.744], [10.108, 5.698, 16.443], [4.934, 5.795, 17.908], [4.103, 2.374, 15.489], [8.926, 7.514, 12.992]]}, "structure_after_r2SCAN": {"cell_angstrom": [10.5, 10.5, 29.0], "elements": "Si O Si Si Si O O Si O O Si O O O O O Si O Si O O O O Si O Si Si O O O O Si O O O Si Si Si O O O Si Si Si Si O Si O O O O O O Si O O Si O O O O O O O O O Si O O Si O O Hf Hf O O O O Hf O Hf O O O O O O O Hf O O O O Hf Hf O O O Hf Hf O O Hf Hf O O O Hf O O O O O O O Hf Hf O Hf O O O O O O O O Hf O Hf O Hf Hf O O Hf O Hf O Hf O Hf Hf O O O O O O U O O O O O O U O U U", "tags": "0001010000011000011101010110001101000011101101101010110000110100111010112122212111221112112122221221222122112211222122111122111212112112212211111111111111111111", "positions_angstrom": [[4.517, 4.554, 6.419], [3.075, 4.313, 7.113], [4.161, 9.939, 6.436], [6.444, 5.039, 11.251], [8.043, 7.101, 6.502], [4.353, 0.682, 10.428], [4.951, 3.144, 5.763], [3.866, 0.668, 8.917], [1.1, 3.578, 8.779], [8.564, 9.489, 8.868], [5.426, 1.963, 6.78], [8.344, 0.669, 11.028], [1.224, 9.26, 18.136], [9.339, 2.092, 8.508], [1.422, 2.11, 6.672], [8.844, 5.83, 5.906], [1.598, 0.598, 7.253], [4.218, 9.32, 12.166], [5.279, 10.243, 11.358], [6.386, 9.478, 10.453], [9.036, 8.365, 6.564], [2.656, 5.886, 12.544], [6.899, 2.22, 7.345], [4.968, 9.955, 16.277], [2.257, 0.732, 8.731], [1.218, 6.101, 13.27], [8.002, 9.699, 10.353], [7.51, 6.721, 8.0], [4.508, 1.939, 8.134], [8.569, 0.456, 6.611], [5.299, 9.12, 14.94], [1.46, 1.724, 13.017], [5.689, 4.797, 7.526], [8.307, 7.036, 17.786], [2.621, 10.382, 6.217], [6.006, 6.187, 8.298], [9.541, 4.578, 6.621], [8.461, 1.982, 7.126], [1.9, 0.285, 12.464], [3.985, 0.749, 13.877], [5.718, 0.869, 16.285], [9.264, 9.726, 7.4], [4.027, 5.508, 13.338], [8.922, 10.058, 15.237], [1.624, 3.633, 7.226], [8.72, 8.528, 11.188], [5.766, 7.604, 14.646], [5.227, 0.574, 5.965], [5.928, 5.791, 9.878], [0.638, 4.596, 6.362], [10.312, 2.111, 12.837], [5.017, 7.252, 7.578], [1.831, 2.932, 11.922], [3.147, 9.995, 13.203], [9.304, 4.631, 8.255], [4.519, 5.859, 5.428], [5.155, 7.275, 5.951], [0.322, 10.137, 7.445], [6.808, 3.427, 11.198], [8.035, 3.403, 13.6], [6.736, 7.377, 5.567], [0.23, 4.818, 12.907], [4.384, 8.617, 5.53], [4.37, 9.854, 8.076], [6.138, 0.708, 12.355], [9.841, 3.574, 10.732], [0.307, 3.498, 12.026], [8.979, 3.137, 6.104], [8.96, 9.135, 13.897], [10.008, 3.449, 9.14], [4.412, 6.767, 14.29], [3.373, -0.106, 16.321], [3.25, 2.807, 21.802], [1.344, 3.554, 18.583], [8.493, 1.396, 21.317], [3.252, 1.435, 23.277], [1.503, 3.925, 21.5], [3.272, 0.207, 19.423], [-0.249, 2.81, 21.798], [2.739, 7.481, 16.892], [5.005, 9.782, 19.471], [8.996, 6.391, 14.592], [4.999, 1.396, 21.316], [3.248, 6.695, 23.248], [0.19, 7.313, 16.864], [9.936, 4.862, 18.499], [6.772, 2.874, 19.704], [1.505, 9.182, 21.488], [1.769, 7.347, 18.918], [0.986, 4.321, 16.551], [6.751, 4.255, 23.321], [-0.082, 2.53, 19.711], [3.247, 4.253, 23.323], [-0.246, 8.065, 21.769], [4.999, 5.403, 22.886], [8.499, 3.922, 21.506], [6.718, 7.648, 13.336], [3.256, 9.491, 23.307], [8.503, 0.14, 22.894], [9.562, 8.882, 17.836], [4.998, 3.923, 21.51], [-0.247, 4.255, 23.315], [6.753, 8.062, 21.773], [5.194, 3.921, 18.815], [-0.25, 6.695, 23.24], [4.996, 6.65, 21.294], [5.886, 3.254, 17.102], [8.609, 5.946, 19.418], [5.008, 9.18, 21.491], [1.503, 6.655, 21.29], [8.26, 0.966, 14.663], [2.117, 5.49, 18.378], [6.748, 1.437, 23.278], [-0.245, 9.492, 23.307], [-0.248, 1.436, 23.268], [8.208, 1.405, 19.208], [3.255, 8.062, 21.77], [6.748, 6.695, 23.249], [7.287, 2.443, 15.974], [-0.053, 9.926, 15.906], [-0.309, 7.604, 19.564], [6.726, 5.393, 19.062], [8.495, 6.651, 21.291], [6.757, 9.492, 23.312], [8.47, 1.825, 17.328], [1.497, 1.742, 17.826], [3.393, 8.061, 19.687], [1.502, 5.403, 22.879], [1.944, 2.094, 14.503], [6.748, 2.809, 21.804], [9.692, -0.09, 19.113], [6.089, 7.029, 17.902], [8.5, 5.403, 22.881], [1.424, 6.152, 14.872], [3.275, 3.305, 19.553], [5.006, 0.141, 22.895], [1.506, 1.398, 21.315], [2.882, 5.473, 16.384], [8.503, 9.18, 21.489], [1.506, 0.141, 22.892], [6.423, 6.955, 15.935], [1.318, 0.547, 19.297], [1.861, 9.074, 16.078], [6.476, 8.085, 19.643], [7.808, 5.789, 11.742], [3.343, 3.384, 16.811], [5.706, 2.637, 14.398], [0.328, 7.302, 12.654], [2.449, 8.956, 14.19], [7.715, 1.987, 12.525], [6.67, 0.25, 19.185], [8.531, 4.202, 16.065], [5.183, 8.966, 17.555], [3.651, 4.43, 14.521], [5.21, 5.146, 12.321], [8.126, 9.452, 16.512], [9.842, 5.558, 16.324], [4.612, 5.635, 17.65], [3.978, 2.276, 15.288], [8.712, 7.363, 12.852]]}, "run_times": ["melt and quench of 2 cells with the learned potential PET-MAD, 64 runs (160 atoms): 1,976 to 4,891 s each on 4 vCPUs (AMD EPYC, Intel Xeon).", "r²SCAN relaxation, 128 runs (160 atoms): 357 to 4,882 s each on 16 vCPUs (AMD EPYC, Intel Xeon).", "HSE06 single point, 4 runs (160 atoms): 571 to 777 s each on 16 vCPUs (AMD EPYC)."]}